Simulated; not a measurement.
{"formula": "Al2SbP", "space_group": "P-4m2", "property": "Bader charges", "method": {"name": "r²SCAN+rVV10, with Bader's analysis of the density", "program": "our DFT code", "known_error": "In our tests on over 100 crystals, our DFT code's and VASP's mean charges of an element differed by 0.01 e in the median, and by about 0.3 e at most, in perchlorates, where our DFT code's match a calculation with all the electrons."}, "notes": ["A Bader charge is not an oxidation state: in a salt it's usually smaller, and in an alloy it also counts how the atoms share the space.", "Our own script averages the atoms' charges, and gives any maximum of the density on a bond between two like atoms of a non-metal or metalloid to those atoms.", "The values leave out spin–orbit coupling.", "The remaining notes are on the crystal's structure and ground state.", "Without spin–orbit coupling, a narrow gap in r²SCAN+rVV10 of a compound of Sb, Te, Hg or Tl can be too wide as well as too narrow.", "With spin–orbit coupling a gap in r²SCAN+rVV10 is usually too narrow, so it needn't be nearer the real one than the gap without."], "values": {"mean_charges_e": {"Al": 2.02, "Sb": -1.89, "P": -2.14}, "mean_basin_volumes_Å3": {"Al": 7.9, "Sb": 45.0, "P": 37.1}}, "structure": {"cell": {"a": 4.101, "c": 5.823}, "sites": [["Al", "2g", 0, 0.5, 0.2778], ["Sb", "1a", 0, 0, 0], ["P", "1c", 0.5, 0.5, 0.5]], "relaxed_in": "r²SCAN+rVV10", "starting_structure": "a calculated one from the Alexandria database"}, "ground_state": {"method": "r²SCAN+rVV10", "program": "our DFT code", "energy_above_hull_meV_per_atom": 75, "magnetic_order": "none"}, "run_times": {"this_property": ["Our DFT code, r²SCAN+rVV10 single point with Bader charges (4 atoms, 392 k-points): 9 s on 4 vCPUs (AMD EPYC)."]}}